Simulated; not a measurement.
{"formula": "NbVSe4", "space_group": "P-6m2", "property": "relaxed structure and formation energy", "method": {"name": "r²SCAN+rVV10", "program": "dft", "known_error": "On layered crystals in our tests, it missed measured formation enthalpies by 0.08 eV per atom and volumes by 1.9% on average. Its competing phases and elements may have used any of our builds. Put on one zero, their energies agreed within 0.13 meV per atom in nine of ten, but about one magnetic run in fifty ended in another state."}, "notes": ["The hull is built from a list of measured and predicted phases of these elements, in the same method. Most of those were relaxed by a learned potential and then loosely by DFT, which in a few left the potential's cell as it was.", "In our tests the cohesive energies of 22 transition metals missed by 0.4 eV per atom on average, and a compound carries its elements' errors in proportion.", "The states at the Fermi level are averaged over about 0.1 eV.", "A label such as Se1 counts that element's sites, in the structure's order.", "Through its 6 Se, Nb shares edges with 6 Nb. Through its 6 Se, V shares edges with 6 V.", "The formation energy is relative to bcc Nb, bcc V and trigonal Se.", "Our list of phases has no other structure of this formula, so none was compared.", "Without a U, r²SCAN+rVV10 can turn an insulating sulfide or selenide with moments into a metal, as r²SCAN did GaV₄S₈ in our tests, though most such metals had no gap in HSE06 either.", "r²SCAN+rVV10 can give a metal moments that are too large, or that the real one lacks, and can choose the wrong order."], "caution": "Some of these results are doubtful; see the notes after them.", "structure": {"cell": {"a": 3.41, "c": 12.889}, "sites": [["Nb", "1a", 0, 0, 0], ["V", "1d", "1/3", "2/3", 0.5], ["Se", "2g", 0, 0, 0.3788], ["Se", "2h", "1/3", "2/3", 0.131]], "relaxed_in": "r²SCAN+rVV10", "before_relaxation": {"source": "a calculated one from the Open Quantum Materials Database", "space_group": "P-6m2", "cell": {"a": 3.399, "c": 13.121}, "sites": [["Nb", "1a", 0, 0, 0], ["V", "1d", "1/3", "2/3", 0.5], ["Se", "2g", 0, 0, 0.3799], ["Se", "2h", "1/3", "2/3", 0.1305]]}}, "values": {"formation_energy_eV_per_atom": -0.918, "energy_above_hull_meV_per_atom": 26, "cohesive_energy_eV_per_atom": 4.67, "band_gap_eV": 0.0, "states_at_fermi_level_per_eV_per_atom": 0.21, "unenhanced_sommerfeld_coefficient_mJ_per_K2_per_mol_of_atoms": 0.49, "density_g_per_cm3": 5.88, "volume_Å3_per_atom": 21.63, "magnetic_order": "ferromagnetic", "kind_of_order_is_decided_in_this_method": false, "net_moment_μB_per_formula_unit": 1.88, "dimensions_of_bonding": 2, "is_polar": false, "nearest_neighbours_Å": {"V–Se": 2.51, "Nb–Se": 2.59}, "neighbours": {"Nb": "6 Se at 2.59 Å and 6 Nb at 3.41 Å [NbSe₆ trigonal prism]", "V": "6 Se at 2.51 Å [VSe₆ trigonal prism]", "Se1": "3 V at 2.51 Å", "Se2": "3 Nb at 2.59 Å"}, "shortest_distances_of_other_pairs_Å": {"V–V": 3.41}, "lowest_mixture_of_other_formulas": [{"formula": "V5Se8", "space_group": "C2/m", "share_of_atoms": 0.433, "formation_energy_eV_per_atom": -0.987, "structure_is_from": "the Materials Project"}, {"formula": "NbSe2", "space_group": "P6_3/mmc", "share_of_atoms": 0.3, "formation_energy_eV_per_atom": -1.009, "structure_is_from": "the Materials Project"}, {"formula": "NbSe3", "space_group": "P2_1/m", "share_of_atoms": 0.267, "formation_energy_eV_per_atom": -0.801, "structure_is_from": "the Materials Project"}], "energy_above_that_mixture_meV_per_atom": 26}, "notes_on_the_results": {"notes": ["DFT reaches this structure both by itself and after a learned potential has taken the relaxation's first steps. No distortion of lower symmetry was looked for, except any that an order of spins or orbitals brings, so the crystal may be unstable against one.", "The strongest bonds, judged by their lengths, form layers, and the shortest contact between those is Se–Se at 3.75 Å.", "The magnetic order is undecided, since the lowest states are too close to rank with confidence.", "It has no gap, as the valence and conduction bands overlap, by at least 0.54 eV."]}, "run_times": {"relaxation_and_ground_state": ["The learned potential PET-OMat, first guess at the structure, which DFT may not use (6 atoms): 9 s on 4 vCPUs (AMD EPYC).", "r²SCAN+rVV10 single point, 6 runs (6 atoms): from 9 s (432 k-points, light settings) to 24 s (576 k-points, spin-polarised, light settings) on 4 vCPUs (AMD EPYC), summing to 90 s.", "r²SCAN+rVV10 single point, 8 runs (spin-polarised, light settings): from 10 s (12 atoms, 288 k-points) to 66 s (24 atoms, 108 k-points) on 16 vCPUs (AMD EPYC), summing to 4.0 min.", "r²SCAN+rVV10 relaxation, 2 runs (6 atoms, spin-polarised): 20 s (128 k-points, 4 steps) and 39 s (162 k-points, 9 steps) on 4 vCPUs (AMD EPYC).", "r²SCAN+rVV10 relaxation, 4 runs (spin-polarised): from 14 s (6 atoms, 363 k-points, 6 steps) to 36 s (12 atoms, 450 k-points, 4 steps) on 16 vCPUs (AMD EPYC), summing to 1.7 min.", "r²SCAN+rVV10 single point with band energies, 3 runs (6 atoms, 900 k-points, spin-polarised): from 12 s (bands at 24 k-points) to 36 s (bands at 457 k-points) on 16 vCPUs (AMD EPYC), summing to 69 s.", "r²SCAN+rVV10 single point with band energies (6 atoms, 900 k-points, bands at 13 k-points, spin-polarised): 35 s on 4 vCPUs (AMD EPYC).", "Together these used 2.0 vCPU-hours."]}}